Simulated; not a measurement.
{"formula": "SrAg2GeSe2S2", "space_group": "C2", "property": "Raman spectrum", "method": {"name": "harmonic modes at Γ, from force constants, Born charges and Raman tensors by perturbation theory in r²SCAN, with Placzek's formula for a powder's areas at 532 nm and 300 K, off resonance", "program": "The DFT code, with our own scripts for the modes, their symmetries and their areas", "known_error": "In our tests on 40 insulators, half of 110 measured Raman lines were met within 1.4%, and nine in ten within 7%."}, "notes": ["Strongest means of largest area. Widths aren't calculated, and a narrow line may stand taller.", "Only a few kinds of bond are examined in naming a mode's motion, so it may also stretch others.", "Stability away from Γ wasn't calculated.", "The remaining notes are on the crystal's structure and ground state.", "r²SCAN puts Cu's and Ag's filled d levels too high, so such a compound's gap is typically 0.6 to 1.1 eV too narrow, and can close."], "caution": "Some of these results are doubtful; see the notes after them.", "values": {"lines_allowed_by_symmetry": 21, "strongest_line_cm-1": null, "strongest_line_percent_of_area": null, "strongest_line_efficiency_1e-9_per_cm_per_sr": null, "total_efficiency_1e-9_per_cm_per_sr": null, "lines": [{"frequency_cm-1": 44, "symmetry": "B", "area_percent_of_strongest": null, "kinetic_energy_and_motion": "Ag 49%, Se 25%, Sr 24%"}, {"frequency_cm-1": 46, "symmetry": "A", "area_percent_of_strongest": null, "kinetic_energy_and_motion": "Ag 45%, Se 23%, Sr 17%"}, {"frequency_cm-1": 51, "symmetry": "B", "area_percent_of_strongest": null, "kinetic_energy_and_motion": "Ag 54%, Sr 32%"}, {"frequency_cm-1": 58, "symmetry": "A", "area_percent_of_strongest": null, "kinetic_energy_and_motion": "Ag 99%"}, {"frequency_cm-1": 59, "symmetry": "B", "area_percent_of_strongest": null, "kinetic_energy_and_motion": "Ag 58%, Sr 26%"}, {"frequency_cm-1": 74, "symmetry": "A", "area_percent_of_strongest": null, "kinetic_energy_and_motion": "Sr 48%, Se 17%, Ag 16%"}, {"frequency_cm-1": 89, "symmetry": "A", "area_percent_of_strongest": null, "kinetic_energy_and_motion": "Ag 66%"}, {"frequency_cm-1": 91, "symmetry": "B", "area_percent_of_strongest": null, "kinetic_energy_and_motion": "Se 30%, S 25%, Sr 23%"}, {"frequency_cm-1": 117, "symmetry": "A", "area_percent_of_strongest": null, "kinetic_energy_and_motion": "Se 77%"}, {"frequency_cm-1": 118, "symmetry": "B", "area_percent_of_strongest": null, "kinetic_energy_and_motion": "Sr 62%, Se 24%"}, {"frequency_cm-1": 145, "symmetry": "A", "area_percent_of_strongest": null, "kinetic_energy_and_motion": "S 69%, Se 22%"}, {"frequency_cm-1": 146, "symmetry": "B", "area_percent_of_strongest": null, "kinetic_energy_and_motion": "Ge 34%, S 26%, Se 25%"}, {"frequency_cm-1": 159, "symmetry": "B", "area_percent_of_strongest": null, "kinetic_energy_and_motion": "Se 57%, Ag 25%"}, {"frequency_cm-1": 167, "symmetry": "A", "area_percent_of_strongest": null, "kinetic_energy_and_motion": "Se 56%, S 28%"}, {"frequency_cm-1": 175, "symmetry": "B", "area_percent_of_strongest": null, "kinetic_energy_and_motion": "S 44%, Se 31%, Ge 19%"}, {"frequency_cm-1": 244, "symmetry": "A", "area_percent_of_strongest": null, "kinetic_energy_and_motion": "Se 61%, Ge 21%, S 17%; stretches Ge–Se"}, {"frequency_cm-1": 250, "symmetry": "B", "area_percent_of_strongest": null, "kinetic_energy_and_motion": "S 84%"}, {"frequency_cm-1": 253, "symmetry": "A", "area_percent_of_strongest": null, "kinetic_energy_and_motion": "S 75%"}, {"frequency_cm-1": 273, "symmetry": "B", "area_percent_of_strongest": null, "kinetic_energy_and_motion": "Ge 57%, Se 43%; stretches Ge–Se"}, {"frequency_cm-1": 367, "symmetry": "A", "area_percent_of_strongest": null, "kinetic_energy_and_motion": "S 77%, Ge 22%; stretches Ge–S"}, {"frequency_cm-1": 378, "symmetry": "B", "area_percent_of_strongest": null, "kinetic_energy_and_motion": "S 69%, Ge 30%; stretches Ge–S"}], "optical_modes_by_where_symmetry_allows_them": {"Raman and infrared": "10A + 11B"}, "mean_electronic_permittivity": 6.63}, "structure": {"cell": {"a": 10.447, "b": 7.096, "c": 6.952, "beta": 131.37}, "sites": [["Ag", "4c", 0.1927, 0, 0.207], ["Sr", "2a", 0, 0.4992, 0], ["Ge", "2b", 0, 0.0142, 0.5], ["Se", "4c", 0.1662, 0.8131, 0.8604], ["S", "4c", 0.1661, 0.1918, 0.4793]], "relaxed_in": "r²SCAN", "starting_structure": "a calculated one from the Open Quantum Materials Database"}, "ground_state": {"method": "r²SCAN", "program": "dft", "energy_above_hull_meV_per_atom": 8, "magnetic_order": "none"}, "notes_on_the_results": {"notes": ["In r²SCAN the least direct gap is only 0.66 eV, under our limit of 0.7 eV, below which a response of third order depends strongly on the gap, and may not be converged. So the lines' areas are unsettled, and nothing that rests on them counts as a value.", "Its lines under 50 cm⁻¹ aren't counted among the strongest, in the shares or in the efficiencies. They lie close to the laser's own line, and their areas go nearly as the inverse square of an unsure frequency. As calculated, and in percent of the strongest line above 50 cm⁻¹, those areas are 6 at 44 and 4 at 46 cm⁻¹.", "By the unsettled areas, the line of largest area above 50 cm⁻¹, at 244 cm⁻¹ and of symmetry A, has an efficiency of 3768 × 10⁻⁹ per cm and steradian, and 40% of the area of all the transverse lines above 50 cm⁻¹. Together, they have 9455 × 10⁻⁹ per cm and steradian.", "In the vibration at 244 cm⁻¹, with the largest move of an atom taken as 0.1 Å, the first-order changes of length include +0.02 Å for Ge–S (2.22 Å long), +0.15 Å for Ge–Se (2.36 Å long), −0.07 to +0.04 Å for Ag–S (2.49 to 2.73 Å long, and changing most at 2.73), −0.04 to −0.03 Å for Ag–Se (2.60 to 2.87 Å long), −0.06 to +0.01 Å for Sr–Se (3.22 to 3.34 Å long, and changing most at 3.34) and −0.02 to −0.01 Å for Sr–S (3.23 to 3.35 Å long).", "With a least direct gap of only 0.66 eV in r²SCAN, the Raman strengths are rough, and in our test a gap of 1.2 eV gave ZnO the wrong strongest line. They grow fast as a gap narrows, so any error in the gap shows in them, and a laser of 2.33 eV that is near the real gap, or above it, gives other strengths, by resonance.", "Polar modes are given at their transverse frequencies, with only the Raman area that is scattered within about 15 cm⁻¹ of those. Their longitudinal and oblique waves scatter at other frequencies, up to 397 cm⁻¹, and are left out of the lines, the total and the shares."]}, "run_times": {"this_property": ["r²SCAN DFPT Γ-point phonons, permittivity and Born charges with their ground state (8 atoms, 192 k-points, 726-point k-mesh for the density and further k-points of its own for the field's response): 7.3 min on 16 vCPUs (Intel Xeon).", "r²SCAN DFPT Raman tensors and χ⁽²⁾ with their ground state (8 atoms, 4×4×4 k-mesh, 900-point k-mesh for the density and further k-points of its own for the field's response): 33 min on 16 vCPUs (Intel Xeon).", "Together these used 11 vCPU-hours."]}}